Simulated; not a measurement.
{"formula": "YMgRhPt", "space_group": "F-43m", "property": "relaxed structure and formation energy", "method": {"name": "r²SCAN", "program": "our DFT code", "known_error": "On alloys and other crystals with few anions or none in our tests, it missed measured formation enthalpies by 0.05 eV per atom and volumes by 1.5% on average. Its competing phases and elements may have used any of our builds. Put on one zero, their energies agreed within 0.13 meV per atom in nine of ten, but about one magnetic run in fifty ended in another state."}, "notes": ["A learned potential took the relaxation's first steps, and DFT finished it. No distortion of lower symmetry was looked for, except any that an order of spins or orbitals brings, so the crystal may be unstable against one.", "The values with spin–orbit coupling rest on a further run, with no atom moved. All the others leave it out. In our tests on six compounds, our DFT code and VASP differed by 0.01 eV per atom on average in the coupling's effect on the formation energy.", "The hull is built from a list of measured and predicted phases of these elements, in the same method. Most of those were relaxed by a learned potential and then loosely by DFT, which in a few left the potential's cell as it was.", "In our tests the cohesive energies of 22 transition metals missed by 0.4 eV per atom on average, and a compound carries its elements' errors in proportion.", "The states at the Fermi level are averaged over about 0.1 eV.", "The formation energy is relative to hcp Y (ferromagnetic in r²SCAN, unlike the real metal; the moments lower that metal by about 40 meV per Y atom), hcp Mg, fcc Rh and fcc Pt.", "Our list of phases has no other structure of this formula, so none was compared."], "caution": "Some of these results are doubtful; see the notes after them.", "values": {"formation_energy_eV_per_atom": -0.882, "energy_above_hull_meV_per_atom": 49, "cohesive_energy_eV_per_atom": 5.12, "band_gap_eV": 0.0, "states_at_fermi_level_per_eV_per_atom": 0.51, "unenhanced_sommerfeld_coefficient_mJ_per_K2_per_mol_of_atoms": 1.2, "density_g_per_cm3": 9.49, "volume_Å3_per_atom": 17.98, "magnetic_order": "none", "formation_energy_with_spin_orbit_eV_per_atom": -0.863, "band_gap_with_spin_orbit_eV": 0.0, "states_at_fermi_level_with_spin_orbit_per_eV_per_atom": 0.43, "dimensions_of_bonding": 3, "is_polar": false, "nearest_neighbours_Å": {"Mg–Rh": 2.86, "Y–Pt": 2.86, "Y–Rh": 2.86}, "neighbours": {"Y": "4 Rh at 2.86 Å, 4 Pt at 2.86 Å and 6 Mg at 3.30 Å", "Mg": "4 Rh at 2.86 Å, 4 Pt at 2.86 Å and 6 Y at 3.30 Å", "Rh": "4 Y at 2.86 Å, 4 Mg at 2.86 Å and 6 Pt at 3.30 Å", "Pt": "4 Y at 2.86 Å, 4 Mg at 2.86 Å and 6 Rh at 3.30 Å"}, "lowest_mixture_of_other_formulas": [{"formula": "YPt", "space_group": "Pnma", "share_of_atoms": 0.333, "formation_energy_eV_per_atom": -1.351, "structure_is_from": "the Materials Project"}, {"formula": "Mg2RhPt", "space_group": "Fm-3m", "share_of_atoms": 0.333, "formation_energy_eV_per_atom": -0.736, "structure_is_from": "the Materials Project"}, {"formula": "YMgRh2", "space_group": "Fm-3m", "share_of_atoms": 0.333, "formation_energy_eV_per_atom": -0.704, "structure_is_from": "the Materials Project"}], "energy_above_that_mixture_meV_per_atom": 49}, "structure": {"cell": {"a": 6.602}, "sites": [["Y", "4a", 0, 0, 0], ["Mg", "4b", 0.5, 0.5, 0.5], ["Rh", "4c", 0.25, 0.25, 0.25], ["Pt", "4d", 0.75, 0.75, 0.75]], "relaxed_in": "r²SCAN", "before_relaxation": {"source": "a calculated one from the Alexandria database", "space_group": "F-43m", "cell": {"a": 6.653}, "sites": [["Y", "4a", 0, 0, 0], ["Mg", "4b", 0.5, 0.5, 0.5], ["Rh", "4c", 0.25, 0.25, 0.25], ["Pt", "4d", 0.75, 0.75, 0.75]]}}, "notes_on_the_results": {"notes": ["In a separate calculation of its elastic constants at 0 K, a strain lowered the structure's energy, so it came out mechanically unstable. These values are for it undistorted.", "Weak moments appear on a coarse mesh of k-points, but not on the finest."]}, "run_times": {"relaxation_and_ground_state": ["The learned potential PET-MAD, first guess at the structure, which DFT may not use (4 atoms): 15 s on 4 vCPUs (AMD EPYC).", "Our DFT code, r²SCAN single point, 7 runs: from 3 s (4 atoms, 432 k-points, light settings) to 11 s (8 atoms, 256 k-points, spin-polarised, light settings) on 4 vCPUs, summing to 47 s.", "Our DFT code, r²SCAN single point, 2 runs (8 atoms, 1,372 k-points, spin-polarised): 18 s each on 16 vCPUs (AMD EPYC).", "Our DFT code, r²SCAN relaxation (4 atoms, 8×8×8 k-mesh, spin-polarised, 4 steps): 8 s on 4 vCPUs (AMD EPYC).", "Our DFT code, r²SCAN relaxation, 2 runs (4 atoms, 14×14×14 k-mesh, spin-polarised, 4 steps): 9 s each on 16 vCPUs.", "Our DFT code, r²SCAN single point with band energies (4 atoms, 9×9×9 k-mesh, bands at 108 k-points): 14 s on 4 vCPUs (Intel Xeon).", "Our DFT code, r²SCAN single point with density of states (4 atoms, 12×12×12 k-mesh): 19 s on 4 vCPUs (Intel Xeon).", "Our DFT code, r²SCAN+SOC single point with density of states (4 atoms, 12×12×12 k-mesh): 14 s on 16 vCPUs (Intel Xeon).", "Together these used 25 vCPU-minutes."]}}